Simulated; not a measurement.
{"formula": "CsHoZnTe3", "space_group": "Cmcm", "property": "relaxed structure and ground state", "method": {"name": "r²SCANh", "program": "our DFT code", "in_general": "The crystal is relaxed with density functional theory in our DFT code, a plane-wave PAW code, using r²SCANh, a hybrid of r²SCAN with a tenth of exact exchange, with spin. DFT starts from a learned potential's guess (PET-MAD or PET-OMat) where that lies near the starting structure, and from the starting structure too where the guess goes far. A few collinear magnetic orders are tried wherever a moment survives, and the relaxation keeps the starting symmetry unless such an order lowers it. All this is at 0 K, for perfectly ordered crystals, without zero-point energy, spin–orbit coupling, a Hubbard U or long-range dispersion forces. Here r²SCAN relaxes each crystal first and searches its magnetic orders. r²SCANh then relaxes it again on a coarser k-mesh, and its energy is corrected to the usual mesh by the change that r²SCAN shows between the two. That leaves an error of about 2 meV per atom in an insulator, and up to 20 in a metal. Where both functionals give a crystal no moments and a gap of over 0.15 eV, and r²SCAN shows that the coarser mesh displaces its structure, that is corrected in the same way.", "caveats": ["Holding 4f in the core can leave false steps in formation energy against La and Lu, which keep it in the valence. We haven't measured them in r²SCANh. A frozen 4f shell overstates the lanthanides' contraction. In our r²SCAN tests against measured cells, insulators' volumes were typically 2% too large with Pr or Nd and 1 to 2% too small with Dy to Tm, against 0.5% too large with Y, La or Lu.", "Spin–orbit coupling, which is left out, may narrow this gap. In our tests on 257 tellurides, pooled over methods from PBE and r²SCAN to hybrids and G₀W₀, it took 0.2 eV off the gap in the median, and up to 0.6.", "Our PAW files hold the 4f electrons of Ho in the core, as those of a trivalent ion, so its 4f moments and levels are left out unless a method treats that shell by name."]}, "notes": ["Ho is calculated as trivalent, with its 4f electrons held in the core, so their moment and levels are left out. Its PAW file is pslibrary's, regenerated by Quantum ESPRESSO 7.5's atomic code with an added f projector that was set by agreement with VASP.", "Holding 4f in the core can leave false steps in formation energy against La and Lu, which keep it in the valence. We haven't measured them in r²SCANh. A frozen 4f shell overstates the lanthanides' contraction. In our r²SCAN tests against measured cells, insulators' volumes were typically 2% too large with Pr or Nd and 1 to 2% too small with Dy to Tm, against 0.5% too large with Y, La or Lu."], "values": {"volume_Å3_per_atom": 36.53, "density_g_per_cm3": 5.65, "formation_energy_eV_per_atom": -1.362, "band_gap_eV": 2.28, "least_direct_gap_eV": 2.28, "magnetic_order_without_4f_moments": "none"}, "structure": {"cell": {"a": 4.403, "b": 17.089, "c": 11.652}, "sites": [["Cs", "4c", 0, 0.2544, 0.25], ["Ho", "4a", 0, 0, 0], ["Zn", "4c", 0, 0.5378, 0.25], ["Te", "4c", 0, 0.942, 0.25], ["Te", "8f", 0, 0.3811, 0.5579]], "relaxed_in": "r²SCANh", "starting_structure": "a measured one from the Crystallography Open Database", "before_relaxation": {"space_group": "Cmcm", "cell": {"a": 4.376, "b": 16.721, "c": 11.582}, "sites": [["Cs", "4c", 0, 0.2555, 0.25], ["Ho", "4a", 0, 0, 0], ["Zn", "4c", 0, 0.5397, 0.25], ["Te", "4c", 0, 0.9411, 0.25], ["Te", "8f", 0, 0.3776, 0.556]]}}, "measured": ["Measured at 153 K: a = 4.376 Å, b = 16.721 Å and c = 11.582 Å (Yao et al., Inorganic Chemistry, 2004; COD 4312035). The relaxed volume is 3.5% larger. In the measured cell, the relaxed fractional coordinates put every atom within 0.07 Å of its measured place."], "notes_on_the_results": {"notes": ["Relaxed CsHoZnTe₃: space group Cmcm, 12 atoms in the primitive cell, 36.53 Å³ per atom, 5.65 g/cm³", "Neighbours: Cs has 8 Te (2 at 3.89, 4 at 3.90 and 2 at 4.19 Å). Ho has 6 Te (4 at 3.07 and 2 at 3.08 Å) [HoTe₆ octahedron]. Zn has 4 Te (2 at 2.63 and 2 at 2.74 Å) [ZnTe₄ tetrahedron, angles 107 to 116°]. Te1 has 2 Zn at 2.74 Å (107° apart), 2 Ho at 3.08 Å and 2 Cs at 3.89 Å. Te2 has 1 Zn at 2.63 Å, 2 Ho at 3.07 Å and 3 Cs (2 at 3.90 and 1 at 4.19 Å). The shortest Ho–Zn distance is 3.71 Å.", "Formation energy: −1.362 eV per atom, from bcc Cs (space group Im-3m), hcp Ho (space group P6_3/mmc, with weak ferromagnetic 5d moments in r²SCANh), hcp Zn (space group P6_3/mmc) and trigonal Te (space group P3_121).", "Magnetism: no moments. Ho's 4f moment is left out, since its 4f electrons are held in the core.", "r²SCAN had relaxed the crystal to 36.56 Å³ per atom.", "Band gap (r²SCANh): 2.28 eV, direct, at Γ. Spin–orbit coupling, which is left out, may narrow this gap. In our tests on 257 tellurides, pooled over methods from PBE and r²SCAN to hybrids and G₀W₀, it took 0.2 eV off the gap in the median, and up to 0.6. On this structure r²SCAN's gap is 1.78 eV, and direct."]}, "run_times": {"this_calculation": ["Our DFT code, r²SCAN single point, 3 runs (12 atoms): from 16 s (20 k-points) to 34 s (120 k-points) on 4 vCPUs (AMD EPYC), summing to 67 s.", "Our DFT code, r²SCAN relaxation (12 atoms, 24 k-points, 6 steps): 19 s on 4 vCPUs (AMD EPYC).", "Our DFT code, r²SCAN relaxation (12 atoms, 120 k-points, 3 steps): 8 s on 16 vCPUs (AMD EPYC).", "Our DFT code, r²SCANh relaxation (12 atoms, 20 k-points, 4 steps): 3.4 min on 16 vCPUs (AMD EPYC).", "Our DFT code, r²SCAN single point with band energies (12 atoms, 24 k-points, bands at 48 k-points): 7 s on 16 vCPUs (AMD EPYC).", "Our DFT code, r²SCAN single point with band energies (12 atoms, 24 k-points, bands at 4 k-points): 10 s on 4 vCPUs (AMD EPYC).", "Our DFT code, r²SCANh single point with band energies (12 atoms, 24 k-points, bands at 1 k-point): 89 s on 16 vCPUs (AMD EPYC).", "Together these used 89 vCPU-minutes."]}}